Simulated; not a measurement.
{"formula": "Y4IrTe2Se", "space_group": "P2/m", "property": "surface energy and work function", "of": {"face": "(0 0 1)", "terminations": ["half a plane of Te, with 2 Y at 2.03 Å beneath it as cut", "half a plane of Te, with 2 Y at 2.03 Å beneath it as cut"]}, "method": {"name": "r²SCAN+rVV10 on a slab", "program": "dft", "known_error": "In our r²SCAN tests on four faces of Fe and Ni, work functions were 0.25 to 1.0 eV too low, and Fe's mean surface energy matched measurement; other magnets' are untested."}, "notes": ["The slab was started in the crystal's magnetic order, and no other was tried at the face.", "The surface stress is rough: in our test on one face of a metal, it went from 0.8 to 1.9 N/m with the mesh and the thickness.", "The cut leaves half of one plane on each side, and a face that ends in a whole plane can have very different values.", "The cut breaks 19.8 Y–Te (3.08 to 3.25 Å) bonds per nm², for the two new faces together.", "The slab's two sides end in the same planes, but their atoms may lie differently, so its energy and stress are their means, and any pair of numbers has one for each.", "The slab is bare and stoichiometric. A learned potential (PET-OMat) chose its cut and starting positions, from which r²SCAN+rVV10 relaxed it, with its middle held. A reconstruction may have been missed, and no other thickness was tried.", "The values leave out spin–orbit coupling."], "caution": "The crystal's structure or ground state is in some doubt; see the notes after the results.", "values": {"mean_surface_energy_J_per_m2": 1.05, "work_function_eV": [4.61, 4.76], "mean_tensile_surface_stress_averaged_over_directions_N_per_m": 0.3, "outer_atoms_move_out_from_slab_middle_A": [{"Te": 0.02}, {"Te": -0.24}]}, "structure": {"cell": {"a": 7.352, "b": 4.13, "c": 7.463, "beta": 108.59}, "sites": [["Y", "2m", 0.2426, 0, 0.782], ["Y", "2n", 0.2191, 0.5, 0.2082], ["Ir", "1a", 0, 0, 0], ["Te", "1f", 0, 0.5, 0.5], ["Te", "1g", 0.5, 0, 0.5], ["Se", "1e", 0.5, 0.5, 0]], "relaxed_in": "r²SCAN+rVV10", "starting_structure": "a calculated one from the Alexandria database", "slab": {"atoms": 32, "thickness_A": 14.1, "surface_cell": {"a": 4.13, "b": 14.71, "gamma": 90.0}}}, "ground_state": {"method": "r²SCAN+rVV10", "program": "dft", "energy_above_hull_meV_per_atom": 30, "magnetic_order": "antiferromagnetic", "kind_of_order_is_decided_in_this_method": false}, "notes_on_the_results": {"notes": ["Another cut of this face gives 1.26 J/m², as the mean of its two sides.", "The remaining notes are on the crystal's structure and ground state.", "The magnetic order is undecided, since the lowest states are too close to rank with confidence. Only some starts reach its moments, and DFT often gives such a metal moments that the real one lacks, so this one's may not be real."]}, "run_times": {"this_property": ["The learned potential PET-OMat, first guess at the structure, which DFT may not use (16 atoms): 10 s on 4 vCPUs (AMD EPYC).", "The learned potential PET-OMat, screening and relaxations of candidate slabs, 3 runs (at most 96 atoms): from 41 s (1 face) to 4.2 min (13 faces) on 16 vCPUs (AMD EPYC), summing to 5.6 min.", "r²SCAN+rVV10 relaxation in a fixed cell, 4 runs (32 atoms, spin-polarised, cell with vacuum): from 1.9 min (27 k-points, 6 steps) to 10 min (25 k-points, 6 steps) on 16 vCPUs, summing to 20 min.", "r²SCAN+rVV10 single point, 7 runs (spin-polarised): from 1.9 min (16 atoms, 616 k-points) to 10 min (32 atoms, 56 k-points, cell with vacuum) on 16 vCPUs, summing to 36 min.", "Together these used 16 vCPU-hours.", "These runs were for 4 cuts of its faces together."]}}